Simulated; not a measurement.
{"formula": "Sr2Bi2O5", "space_group": "Pnma", "property": "the gap in a hybrid whose share of exact exchange follows the crystal's screening", "method": {"name": "a dielectric-dependent hybrid, starting from the crystal as relaxed in r²SCAN", "program": "dft", "run_in": "DD-r²SCANH with spin–orbit coupling", "in_general": "DD-r²SCANH is r²SCAN with a share 1/ε∞ of exact exchange at every range. Elements beyond Ni bring spin–orbit coupling, except beside some lanthanides. Zero-point motion, narrowing wide gaps by up to 1 eV, is omitted. Allowing for both, over 39 solids (Riemelmoser et al., 2026, Nat. Commun. 17, 8323) its mean error was 0.1 eV for gaps under 4.5 eV and 0.4 above. HSE06 rivals it only below 2 eV. The DFT code gives the permittivity and the levels, and our own scripts find the band edges among them.", "caveats": ["This hybrid has no fitted number, but its authors chose r²SCAN as its base by agreement with measured band gaps, and this crystal may have been among those compared.", "It has also been described in Cmcm. This is the ordered structure in its subgroup Pnma."]}, "notes": ["The DFT code calculated the crystal as relaxed in r²SCAN, with no atom moved, in the dielectric-dependent hybrid DD-r²SCANH, which here is r²SCAN with 24.2% exact exchange at every range."], "values": {"band_gap_by_DD-r²SCANH_in_eV": 4.05, "excess_of_the_least_direct_gap_over_the_band_gap_by_DD-r²SCANH_in_eV": 0.07, "electronic_permittivity_by_r²SCAN": 4.13}, "structure": {"cell": {"a": 14.389, "b": 6.184, "c": 7.671}, "sites": [["Sr", "4c", 0.0533, 0.25, 0.1233], ["Sr", "4c", 0.0661, 0.25, 0.6267], ["Bi", "4c", 0.3089, 0.25, 0.3691], ["Bi", "4c", 0.3162, 0.25, 0.8837], ["O", "4c", 0.2582, 0.25, 0.6283], ["O", "8d", 0.0863, 0.5102, 0.3674], ["O", "8d", 0.0928, 0.511, 0.8821]], "relaxed_in": "r²SCAN", "starting_structure": "a calculated one from the Materials Project"}, "notes_on_the_results": {"notes": ["That share is the inverse of the electronic permittivity, which by perturbation theory in r²SCAN is 4.13, the mean of the principal values 3.80, 4.10 and 4.48.", "Band gap in DD-r²SCANH, with spin–orbit coupling: 4.05 eV, indirect, from Γ to a point near k = (0, 0.29, 0). At their nearest, the two edges' k-points lie 0.30 Å⁻¹ apart. The least direct gap is 4.11 eV, at a point near k = (0, 0.2, 0). Without the coupling the band gap is 4.10 eV. The change that the coupling makes was found on a coarser k-mesh. Here k is in the reciprocal axes of the conventional cell."]}, "run_times": {"this_calculation": ["r²SCAN DFPT permittivity and Born charges with their ground state (36 atoms, 24 k-points, further k-points of its own for the field's response): 96 s on 16 vCPUs (AMD EPYC).", "r²SCAN-based global hybrid single point with band energies (36 atoms, 18 k-points, bands at 7 k-points): 6.5 min on 32 vCPUs (Intel Xeon).", "r²SCAN-based global hybrid single point with band energies (36 atoms, 8 k-points, bands at 5 k-points): 4.6 min on 16 vCPUs (AMD EPYC).", "r²SCAN+SOC single point with band energies (36 atoms, 12 k-points, with a search for the band edges over many further k-points): 26 s on 16 vCPUs (AMD EPYC).", "r²SCAN-based global hybrid+SOC single point with band energies (36 atoms, 8 k-points, bands at 3 k-points): 2.2 h on 8 vCPUs (AMD EPYC).", "Together these used 23 vCPU-hours."]}}